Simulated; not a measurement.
{"title": "HCl splitting its H–Cl bond, from starts over GaCl and P, on bare GaP(110) (after 1 HCl)", "sort": "a cation's further halogenation", "process": "chemical etching, by neutral molecules or atoms in a vacuum, with no ions, light or solvent", "equation": "*GaCl + HCl(g) → *GaCl–Cl + H (on 1 P), where Cl63 is shared with Ga50", "notation": "A star marks an atom that is bound to the rest of the solid, a dot a dangling bond, and (g) one molecule or atom in the gas. A cation is written with every halogen that touches it, shared ones included, and without its other anions, so that isn't its valence.", "surface": "bare GaP(110). The surface had already been through *Ga + *P + HCl(g) → *Ga–Cl + *P–H. Each earlier step gave the lowest such product that a search found, whatever its barrier.", "molecules": ["HCl, hydrogen chloride"], "series": [{"series": "A molecule parts over two of the surface's atoms (the etchant: HCl; the proton's relay: none; the earlier steps: 1 × HCl on one cation; the atoms to which its halves are drawn: a cation and P)", "what_changes": "the surface and its site", "here": "bare GaP(110); Ga and P"}, {"series": "A molecule parts over two of the surface's atoms (the etchant: HCl; the proton's relay: none; the surface: bare GaP(110); the atoms to which its halves are drawn: Ga and P; the earlier steps' gas: HCl)", "what_changes": "the number of earlier steps on that atom", "here": "1"}, {"series": "A molecule parts over two of the surface's atoms (the etchant: HX; the proton's relay: none; the surface: bare GaP(110); the earlier steps: 1 × HX on one Ga; the atoms to which its halves are drawn: Ga and P)", "what_changes": "the halogen X", "here": "Cl"}], "method": {"slab": "The slab was cut from the bulk crystal, with 5 atomic layers and a bare, relaxed back. The lowest 2 are held. For this record DFT relaxed all but the 24 held atoms of the slab's 62 (Ga₃₀P₃₀HCl), in a periodic cell of 11.53 by 10.87 Å at 90° (1.25 nm²) that is 25 Å high.", "dft": "Plane-wave PAW DFT, with a cutoff of 510 eV (around which the plane waves fade out), a 2×2 mesh of k-points shifted from Γ by 0.5 and 0.5 of a step, Gaussian smearing of 0.01 eV and a dipole correction. Each gas is one molecule in a box, at the same cutoff. Structures were converged on r²SCAN+rVV10's own forces, to 0.03 eV/Å unless a doubt says otherwise, by our optimiser, in which a learned potential only chooses the next point. Each energy is then a single point with a search for lower electronic states, magnetic ones included. The values in HSE06-D3(BJ), rev-vdW-DF2, RPBE and ωB97M-V are such single points on r²SCAN+rVV10's structures, and not those methods' own minima or saddles. RPBE has no dispersion term, so can put a state that dispersion binds, as it does a large adsorbed molecule, far too high.", "search": "Paths were searched with the potential PET-MAD (PET-MAD-S 1.6, learned from r²SCAN without spin), with D3(BJ) added. From 4 choices of reacting atoms it relaxed 97 poses with the bonds half made, tried to climb from 6 of them to saddles, and drove the bonds from 10 other starts, and found 8 paths, repeats included. The choices were of these sorts: over two bonded atoms; over two atoms that aren't bonded. 4 of the lowest paths were then tried in DFT. The record gives one that runs downhill from the gas if there is one, and otherwise the lowest, preferring those without side reactions. Each saddle has a negative curvature in DFT, and was followed down on both sides. A lower path, or another reaction altogether, may exist. Any barrier between the gas and the path's start wasn't searched for in DFT. Beside those counts, a second search from 26 new starts, with another learned potential, offered DFT two further paths. DFT also relaxed an adsorbed form that an earlier search had met on this surface, for this step or another. That gave the adsorbed complex.", "zero_point_terms": "They are harmonic, from the vibrations of 10 atoms at and around the reacting bonds, with all the others held.", "warnings": "The optimiser's points go through the program's interface for dynamics, which can warn of a trajectory's energy whenever the search jumps to an unrelated structure. A real change of electronic state at a given structure shows against its single point, and is then listed as a doubt."}, "known_errors": ["This sort of step hasn't been checked against measurements. Where 17 saddles from the same search were set against experiments, mostly for small molecules on silicon and metals, r²SCAN+rVV10's energy from the gas was off by 0.38 eV on average (70% of their mean size), and too low in 16.", "In a random 44 steps with a whole barrier, a harder search from another seed moved that by a mean 0.04 eV (3%), and lowered no highest saddle by over 0.05 eV, but in two it found only a barrier 0.3 or 0.5 eV (5 or 48%) higher. Of eight with a partial or stray path, it lowered one by 1.05 eV (75% of those barriers' mean). Of 11 with no barrier, it gave a saddle in one. ", "Energies are electronic ones, extrapolated to no smearing, with no zero-point, thermal or entropy terms and no spin–orbit coupling. They hold for this slab and coverage, and the slab's size wasn't varied for this case.", "A surface that earlier steps prepared may not be in its lowest form. "], "doubts": ["Some of these results are doubtful; see the notes after them."], "reacting_bonds": {"mechanism_searched": "The molecule's Cl goes to Ga. Its H is drawn towards P, but may end elsewhere.", "site_and_mechanism": "over two bonded atoms", "bonds_to_form": ["Ga49–Cl63"], "bonds_to_break": ["Cl63–H64"], "pairs_that_the_search_drew_together": ["P59–H64"], "bonds_free_to_break_or_stay": ["Ga49–P59"]}, "outcome": "One saddle was found on the path. On its path the gas has already split at other atoms by the path's start, at -1.63 eV in r²SCAN+rVV10, and the way on to the named cation is uphill.", "values": [{"quantity": "barrier, for a later part of the step", "definition": "The energy of the saddle less that of the path's start.", "eV": {"r²SCAN+rVV10": 1.09, "HSE06-D3(BJ)": 1.2, "rev-vdW-DF2": 0.94, "RPBE": 0.88, "ωB97M-V": 1.1}, "agreement": "The slab's 4 methods with dispersion span 0.26 eV, or 24% of r²SCAN+rVV10's value.", "zero_point_term_to_add_eV": {"r²SCAN+rVV10": 0.0}}, {"quantity": "saddle's energy from the gas, for a later part of the step", "definition": "The energy of the saddle less that of the reactants apart. It's negative where the saddle lies below the gas's level.", "eV": {"r²SCAN+rVV10": -0.54, "HSE06-D3(BJ)": -0.46, "rev-vdW-DF2": -0.49, "RPBE": -0.11, "ωB97M-V": -0.51}, "agreement": "The slab's 4 methods with dispersion agree on the sign, and span 0.08 eV, or 15% of r²SCAN+rVV10's value. RPBE, without dispersion, has the same sign as r²SCAN+rVV10.", "zero_point_term_to_add_eV": {"r²SCAN+rVV10": 0.07}}, {"quantity": "reverse barrier, for a part of the step", "definition": "The energy of the saddle less that of the path's end.", "eV": {"r²SCAN+rVV10": 0.05, "HSE06-D3(BJ)": 0.02, "rev-vdW-DF2": 0.04, "RPBE": 0.09, "ωB97M-V": 0.04}, "agreement": "The slab's 4 methods with dispersion span 0.03 eV.", "zero_point_term_to_add_eV": {"r²SCAN+rVV10": -0.01}}, {"quantity": "adsorption energy", "definition": "The energy of the adsorbed complex less that of the reactants apart. It's negative where the gas binds, before it reacts. Only places near the reacting sites were searched.", "eV": {"r²SCAN+rVV10": -0.85, "HSE06-D3(BJ)": -0.84, "rev-vdW-DF2": -0.75, "RPBE": -0.25, "ωB97M-V": -0.69}, "agreement": "The slab's 4 methods with dispersion agree on the sign, and span 0.16 eV, or 19% of r²SCAN+rVV10's value. RPBE, without dispersion, has the same sign as r²SCAN+rVV10.", "zero_point_term_to_add_eV": {"r²SCAN+rVV10": 0.01}}, {"quantity": "reaction energy", "definition": "The energy of the path's end less that of the reactants apart. It's negative where the step releases energy. The product is the minimum in which this path ends, and may not be the lowest.", "eV": {"r²SCAN+rVV10": -0.59, "HSE06-D3(BJ)": -0.48, "rev-vdW-DF2": -0.53, "RPBE": -0.2, "ωB97M-V": -0.55}, "agreement": "The slab's 4 methods with dispersion agree on the sign, and span 0.11 eV, or 19% of r²SCAN+rVV10's value. RPBE, without dispersion, has the same sign as r²SCAN+rVV10.", "zero_point_term_to_add_eV": {"r²SCAN+rVV10": 0.08}}], "notes": ["A separate search over sites and conformers found no product of this equation alone that lies more than 0.05 eV below this path's.", "No rate is given, since the barrier or the vibrations that were calculated don't support one."], "states": {"about": "All of these are r²SCAN+rVV10's, unless a key names another method. An atom's number is its place in the cell, and a bonded neighbour is any atom within about 1.3 times the sum of the covalent radii, which at a saddle can be a mere contact. Energies count from the surface before the step, with any arriving gas far away. An imaginary wavenumber is from DFT's curvature along a direction that the optimiser's model gave, so its size is a lower limit. Stiff vibrations are the harmonic ones above 1300 cm⁻¹, of the atoms around the reacting bonds alone. A slab's gap and edges are those of the whole thin slab at its k-points, surface states and underside included, so they aren't the material's own. Those points omit Γ, so they can overstate even the slab's gap, and serve only to compare states. Where a molecule has no bound empty level, its LUMO is a state of its box. The dipole is the whole cell's, and is positive where its positive end is on top.", "in_order": [{"state": "the surface before the step", "is": "a minimum", "lengths_Å": {"Ga49–P59": 2.33}, "stiff_vibrations_per_cm": [2408], "bonded_neighbours_Å": {"Ga49": "Cl61 2.18, P59 2.33, P43 2.36, P55 2.42", "P59": "Ga53 2.29, Ga49 2.33, Ga38 2.35"}, "bader_charges_e": {"Ga49": 1.11, "P59": -0.79}, "gap_eV": {"r²SCAN+rVV10": 1.84, "HSE06-D3(BJ)": 2.27}, "band_edges_from_the_vacuum_eV": {"r²SCAN+rVV10": {"highest_filled": -6.07, "lowest_empty": -4.23}, "HSE06-D3(BJ)": {"highest_filled": -6.32, "lowest_empty": -4.04}}, "dipole_e_Å": -0.16}, {"state": "the arriving gas", "is": "a molecule of HCl", "lengths_Å": {"Cl63–H64": 1.28}, "stiff_vibrations_per_cm": [2972], "bonded_neighbours_Å": {"Cl63": "H64 1.28", "H64": "Cl63 1.28"}, "bader_charges_e": {"Cl63": -0.29, "H64": 0.29}, "homo_lumo_gap_eV": {"r²SCAN+rVV10": 7.77, "HSE06-D3(BJ)": 8.29}}, {"state": "the adsorbed complex", "is": "a minimum off the path, the lowest that was found with the gas whole, which may lie at another site", "energy_eV": -0.85, "lengths_Å": {"Cl63–H64": 1.48, "Cl63–Ga51": 2.42, "H64–Cl61": 1.68}, "stiff_vibrations_per_cm": [2406], "bonded_neighbours_Å": {"Ga51": "P57 2.31, P45 2.33, P55 2.36, Cl63 2.42", "Cl61": "H64 1.68, Ga49 2.32", "Cl63": "H64 1.48, Ga51 2.42", "H64": "Cl63 1.48, Cl61 1.68"}, "bader_charges_e": {"Ga51": 1.0, "Cl61": -0.55, "Cl63": -0.48, "H64": 0.42, "sum over the atoms from the gas": -0.06}, "gap_eV": {"r²SCAN+rVV10": 1.88, "HSE06-D3(BJ)": 2.31}, "dipole_e_Å": 0.02, "other_bonds_since_the_reactants": "Ga51–Cl63 and Cl61–H64 formed"}, {"state": "the path's start", "is": "a minimum", "energy_eV": -1.63, "lengths_Å": {"Ga49–Cl63": 4.42, "Cl63–H64": 2.87, "P59–H64": 1.41, "Ga49–P59": 2.37}, "stiff_vibrations_per_cm": [2429, 2429], "bonded_neighbours_Å": {"Ga49": "Cl61 2.16, P43 2.34, P55 2.37, P59 2.37", "P59": "H64 1.41, Ga53 2.33, Ga49 2.37, Ga38 2.38", "Cl63": "Ga50 2.23", "H64": "P59 1.41"}, "bader_charges_e": {"Ga49": 1.16, "P59": -0.1, "Cl63": -0.65, "H64": -0.45, "sum over the atoms from the gas": -1.1}, "gap_eV": {"r²SCAN+rVV10": 1.76, "HSE06-D3(BJ)": 2.21}, "dipole_e_Å": -0.3, "other_bonds_since_the_reactants": "Ga50–Cl63 formed"}, {"state": "the saddle", "is": "a saddle", "energy_eV": -0.54, "lengths_Å": {"Ga49–Cl63": 2.69, "Cl63–H64": 2.95, "P59–H64": 1.41, "Ga49–P59": 2.32}, "angles_deg": {"H64–Cl63–Ga49": 62, "P59–Ga49–Cl63": 86}, "imaginary_wavenumber_per_cm": 74, "stiff_vibrations_per_cm": [2412, 2412], "bonded_neighbours_Å": {"Ga49": "Cl61 2.13, Cl63 2.69, P59 2.32, P55 2.32", "P59": "H64 1.41, Ga49 2.32, Ga53 2.34, Ga38 2.39", "Cl63": "Ga50 2.40, Ga49 2.69", "H64": "P59 1.41"}, "bader_charges_e": {"Ga49": 1.25, "P59": -0.08, "Cl63": -0.65, "H64": -0.47, "sum over the atoms from the gas": -1.12}, "gap_eV": {"r²SCAN+rVV10": 1.81, "HSE06-D3(BJ)": 2.26}, "dipole_e_Å": -0.15, "other_bonds_since_the_reactants": "Ga50–Cl63 formed, and P43–Ga49 parted"}, {"state": "the path's end", "is": "a minimum", "energy_eV": -0.59, "lengths_Å": {"Ga49–Cl63": 2.37, "Cl63–H64": 3.07, "P59–H64": 1.42, "Ga49–P59": 2.35}, "stiff_vibrations_per_cm": [2395, 2396], "bonded_neighbours_Å": {"Ga49": "Cl61 2.13, Cl63 2.37, P59 2.35, P55 2.35", "P59": "H64 1.42, Ga49 2.35, Ga53 2.35, Ga38 2.39", "Cl63": "Ga49 2.37, Ga50 2.52", "H64": "P59 1.42"}, "bader_charges_e": {"Ga49": 1.31, "P59": -0.09, "Cl63": -0.63, "H64": -0.48, "sum over the atoms from the gas": -1.1}, "gap_eV": {"r²SCAN+rVV10": 1.81, "HSE06-D3(BJ)": 2.26}, "dipole_e_Å": -0.13, "other_bonds_since_the_reactants": "Ga50–Cl63 formed, and P43–Ga49 parted"}]}, "structures": {"about": "Positions in Å of the reacting groups and the atoms that hold them, with the vacuum along +z. The minima and saddles are r²SCAN+rVV10's. The slab is periodic in its plane, so two bonded atoms may be printed a cell apart.", "the path's start": "Ga38 1.96 2.78 11.92; P43 3.84 -1.38 12.00; Ga49 3.84 -0.06 13.93; Ga50 3.84 5.59 13.89; Ga53 -0.14 0.27 13.48; P55 5.77 1.31 13.79; P59 1.91 1.31 13.79; Cl61 3.84 -1.05 15.85; Cl63 3.84 4.07 15.52; H64 1.81 2.14 14.94", "the saddle": "Ga38 1.93 2.78 11.83; P43 3.85 -1.18 12.24; Ga49 3.85 1.11 14.75; Ga50 3.85 5.51 13.80; Ga53 -0.16 0.21 13.45; P55 5.94 1.50 13.84; P59 1.75 1.50 13.84; Cl61 3.85 0.09 16.62; Cl63 3.85 3.72 15.40; H64 1.26 2.46 14.75", "the path's end": "Ga38 1.93 2.77 11.86; P43 3.84 -1.19 12.22; Ga49 3.84 1.50 15.00; Ga50 3.84 5.58 13.73; Ga53 -0.14 0.22 13.48; P55 5.91 1.52 13.89; P59 1.78 1.52 13.89; Cl61 3.84 0.45 16.86; Cl63 3.84 3.81 15.52; H64 1.18 2.52 14.71"}, "notes_on_the_results": {"doubts": ["At the path's start Cl63–H64 parted already. No saddle was located for that, and one may lie higher."]}, "run_times": ["search for the lowest product with the learned potential PET-MAD and D3(BJ), 2 runs (62 to 64 atoms): 86 to 229 s each on 16 vCPUs (Intel Xeon).", "r²SCAN+rVV10 relaxation, with the learned potential PET-MAD choosing the steps, 11 runs (60 to 64 atoms): 44 to 152 s each on 16 vCPUs (AMD EPYC, Intel Xeon, Intel Xeon 6975P-C).", "r²SCAN+rVV10 single point, with a search for lower electronic states, 14 runs (60 to 64 atoms): 77 to 371 s each on 16 vCPUs (AMD EPYC, AMD EPYC 9755, Intel Xeon).", "r²SCAN+rVV10 relaxation of a molecule in the DFT code, with the learned potential PET-MAD choosing the steps (2 atoms): 11 s on 8 vCPUs (AMD EPYC).", "r²SCAN+rVV10 single point of a molecule in the DFT code, with a search for lower electronic states (2 atoms): 14 s on 8 vCPUs (AMD EPYC).", "relaxations with the learned potential PET-MAD and D3(BJ) (62 atoms): 61 s on 8 vCPUs (AMD EPYC).", "search for the step's paths with the learned potential PET-MAD and D3(BJ) (64 atoms): 926 s on 16 vCPUs (AMD EPYC).", "starts for a second search with the learned potential PET-MAD and D3(BJ) (64 atoms): 141 s on 8 vCPUs (AMD EPYC).", "searches for saddles and their ends with a learned potential, and not DFT (64 atoms): 42 s on one shared H100.", "single points on a second search's paths with the learned potential PET-MAD and D3(BJ) (64 atoms): 51 s on 4 vCPUs (AMD EPYC).", "r²SCAN+rVV10 search for saddles and their ends in the DFT code, with the learned potential PET-MAD choosing the steps (64 atoms): 870 s on 16 vCPUs (AMD EPYC).", "rev-vdW-DF2 single point of a molecule in the DFT code, with a search for lower electronic states (2 atoms): 8 s on 8 vCPUs (AMD EPYC).", "RPBE single point of a molecule in the DFT code, with a search for lower electronic states (2 atoms): 5 s on 8 vCPUs (AMD EPYC).", "HSE06-D3(BJ) single point of a molecule in the DFT code, with a search for lower electronic states (2 atoms): 11 s on 8 vCPUs (AMD EPYC).", "ωB97M-V single point of a molecule in the DFT code, with a search for lower electronic states (2 atoms): 29 s on 8 vCPUs (AMD EPYC).", "rev-vdW-DF2 single point, with a search for lower electronic states, 2 runs (62 to 64 atoms): 101 to 198 s each on 16 vCPUs (AMD EPYC 9755, Intel Xeon).", "RPBE single point, with a search for lower electronic states, 2 runs (62 to 64 atoms): 50 to 104 s each on 16 vCPUs (AMD EPYC, AMD EPYC 9755).", "HSE06-D3(BJ) single point, with a search for lower electronic states, 2 runs (62 to 64 atoms): 21 to 25 s each on one H100.", "ωB97M-V single point, with a search for lower electronic states, 2 runs (62 to 64 atoms): 40 s each on one H100.", "rev-vdW-DF2 single points on 3 structures in the DFT code, with a search for lower electronic states (64 atoms): 178 s on 16 vCPUs (AMD EPYC).", "RPBE single points on 3 structures in the DFT code, with a search for lower electronic states (64 atoms): 275 s on 16 vCPUs (Intel Xeon).", "HSE06-D3(BJ) single points on 3 structures in the DFT code, with a search for lower electronic states (64 atoms): 55 s on one H100.", "ωB97M-V single points on 3 structures in the DFT code, with a search for lower electronic states (64 atoms): 119 s on one H100.", "r²SCAN+rVV10 force constants by finite differences in the DFT code, 5 runs (62 to 64 atoms): 576 to 1,152 s each on 16 vCPUs (AMD EPYC, AMD EPYC 9755, Intel Xeon).", "r²SCAN+rVV10 force constants by finite differences in the DFT code (2 atoms): 21 s on 8 vCPUs (AMD EPYC)."]}